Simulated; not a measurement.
{"formula": "Ag2ZnSnTe4", "space_group": "I-4", "property": "effective masses", "method": {"name": "r²SCAN+rVV10 without spin–orbit coupling or phonons, as the bare bands' conductivity masses, averaged over each edge's carriers at 300 K", "program": "The DFT code and BoltzTraP2 26.3.1", "known_error": "In our tests against HSE06 with spin–orbit coupling, r²SCAN's mean masses were 8% off for the electrons of 12 semiconductors and 13% off for the holes of nine, which were mostly too light."}, "notes": ["A carrier's mass is the harmonic mean over directions.", "The distance to the next band is the least at one k-point, among the states within 0.1 eV of the edge.", "A density-of-states mass gives the effective density of states at 300 K, and can lie under the conductivity mass where a band isn't parabolic.", "Spin–orbit coupling on its heavy atoms can change the masses markedly.", "The remaining notes are on the crystal's structure and ground state.", "The ground state's two gaps alone don't show whether spin–orbit coupling has inverted the bands.", "r²SCAN+rVV10 puts Cu's and Ag's filled d levels too high, so such a compound's gap is typically 0.6 to 1.1 eV too narrow, and can close.", "With spin–orbit coupling a gap in r²SCAN+rVV10 is usually too narrow, unless the bands are inverted, so it needn't be nearer the real one than the gap without."], "structure": {"cell": {"a": 6.388, "c": 12.38}, "sites": [["Ag", "2a", 0, 0, 0], ["Ag", "2c", 0, 0.5, 0.25], ["Zn", "2b", 0, 0, 0.5], ["Sn", "2d", 0, 0.5, 0.75], ["Te", "8g", 0.241, 0.2419, 0.3806]], "relaxed_in": "r²SCAN+rVV10", "starting_structure": "a calculated one, made by putting other elements into a structure from the Materials Project or the Crystallography Open Database and relaxing it with the learned potential PET-OMat"}, "values": {"electron_mass_mₑ": 0.087, "electron_masses_by_direction_mₑ": {"in the ab plane": 0.091, "along c": 0.081}, "electron_density_of_states_mass_mₑ": 0.076, "effective_density_of_conduction_states_at_300_K_per_cm3": 5.3e+17, "conduction_bottom_at": "Γ", "distance_to_the_next_conduction_band_eV": 1.46, "hole_mass_mₑ": 0.42, "hole_masses_by_direction_mₑ": {"in the ab plane": 0.48, "along c": 0.34}, "hole_density_of_states_mass_mₑ": 0.52, "effective_density_of_valence_states_at_300_K_per_cm3": 9.3e+18, "valence_top_at": "Γ", "distance_to_the_next_valence_band_eV": 0.03}, "ground_state": {"method": "r²SCAN+rVV10", "program": "dft", "energy_above_hull_meV_per_atom": 18, "magnetic_order": "none"}, "run_times": {"this_property": ["r²SCAN+rVV10 single point with band energies (8 atoms, 5×5×5 k-mesh, bands at 34 k-points): 14 s on 4 vCPUs (AMD EPYC).", "r²SCAN+rVV10 single point with band energies, 5 runs (8 atoms, 5×5×5 k-mesh): from 14 s (bands at 264 k-points) to 20 s (bands at 320 k-points) on 16 vCPUs (AMD EPYC), summing to 82 s.", "BoltzTraP2, band interpolation and Boltzmann transport (8 atoms, 4 bands, 677 irreducible k-points): 14 s on 4 vCPUs (AMD EPYC).", "Together these used 24 vCPU-minutes."]}}